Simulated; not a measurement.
{"formula": "AgCuScF6", "space_group": "C2/c", "property": "lattice thermal conductivity", "of": {"temperature_K": 300}, "method": {"name": "the phonons' Boltzmann equation with three-phonon, four-phonon and isotope scattering but none by spins, and wave-like tunnelling between branches, on forces from r²SCAN", "program": "The DFT code, phono3py 4.13 and FourPhonon 1.3, with our own scripts for the force constants", "known_error": "In our test of r²SCAN near 300 K on 7 crystals with such strongly damped phonons, it was typically a factor of 1.4 from the measured value, and mostly too low. None of those was a metal or a magnet, or held hydrogen."}, "notes": ["The crystal is taken as perfectly ordered, and any mixing of its elements on one kind of site, as in a solid solution, would usually lower the conductivity, and greatly if their masses differ widely.", "The conductivity is a mean over directions, for the perfect lattice as it is at 0 K, whether or not that survives to this temperature.", "The force constants were fitted to the forces in 40 randomly displaced supercells, with Born charges found by perturbation theory with PBEsol+U, on the crystal as relaxed in that, with a U of 7 eV on Cu.", "The forces are those of the antiferromagnetic state that was calculated, at 0 K. Heat that the spins carry is left out, and so is their scattering of phonons. That scattering would lower the lattice's part, above all where the spins are disordered. In our test at 300 K, MnF₂, MnO and MnTe, and NiO and Fe₂O₃ with a U, came out at 0.7 to 1.4 times their measured conductivities, but Cr₂O₃ at 3.4 times.", "The strongest bonds set the cubic forces' share, which says little of a loosely held atom.", "The carriers' medians are weighted by the heat that each mode carries, and that of the free path needn't be the product of the other two. These medians follow whichever modes still carry the heat, so more scattering can raise them.", "Branches are counted from the lowest at each wavevector.", "The phonons' mesh has 350 wavevectors, and a listed mode's share of the heat is that of all its equivalent wavevectors together. The modes nearest Γ also stand for the longer waves that the mesh misses, so their shares, and those of the lowest frequencies, depend on the mesh. The four-phonon rates are sampled at random, so the lifetime and share of a mode that is scattered mostly that way can be far off.", "Tunnelling between branches is in the conductivity, and is left out of the shares of the heat and of the medians.", "An element's sites are numbered in the order in which the structure lists them.", "The heat capacity and the diffusivity too are the vibrations' alone.", "Wavevectors q are in the reciprocal axes of the conventional cell.", "The remaining notes are on the crystal's structure and ground state.", "r²SCAN can choose the wrong magnetic order, or give one to a crystal that really has none."], "caution": "Some of these results are doubtful; see the notes after them.", "structure": {"cell": {"a": 5.603, "b": 9.138, "c": 10.1, "beta": 91.35}, "sites": [["Ag", "4a", 0, 0, 0], ["Cu", "4e", 0, 0.3321, 0.25], ["Sc", "4e", 0, 0.6704, 0.25], ["F", "8f", 0.1294, 0.491, 0.3542], ["F", "8f", 0.1575, 0.1879, 0.8695], ["F", "8f", 0.1822, 0.1855, 0.3462]], "relaxed_in": "r²SCAN", "starting_structure": "a calculated one from the Alexandria database"}, "values": {"conductivity_W_per_m_K": 1.0, "conductivity_by_axis_W_per_m_K": {"a": 1.2, "b": 1.2, "c": 0.71}, "principal_conductivities_W_per_m_K": [0.68, 1.2, 1.2], "isotopically_pure_conductivity_W_per_m_K": 1.0, "conductivity_in_100_nm_grains_W_per_m_K": 0.99, "conductivity_by_axis_within_one_100_nm_grain_W_per_m_K": {"a": 1.1, "b": 1.2, "c": 0.68}, "frequency_below_which_heat_is_carried_in_100_nm_grains_cm-1": {"50%": 47, "90%": 263}, "percent_of_heat_by_the_lowest_three_branches_in_100_nm_grains": 50, "lattice_thermal_diffusivity_mm2_per_s": 0.42, "isochoric_heat_capacity_MJ_per_m3_K": 2.5, "heat_carriers": {"median_free_path_nm": 3.1, "median_speed_km_per_s": 1.5, "median_lifetime_ps": 2.1, "percent_of_heat_capacity_that_carries_half_the_heat": 2.3}, "frequency_below_which_heat_is_carried_cm-1": {"50%": 43, "90%": 232}, "percent_of_heat_by_frequency_cm-1": {"0 to 50": 58, "50 to 100": 18, "100 to 150": 7, "150 to 200": 5, "200 to 250": 2, "250 to 300": 1, "300 to 350": 0, "350 to 400": 1, "400 to 450": 2, "450 to 500": 2, "over 500": 4}, "percent_of_heat_by_branch": {"1": 17, "2": 22, "3": 15, "4": 8, "5": 4, "6": 2, "7 to 54": 32}, "modes_that_carry_the_most_heat": [{"branch": 2, "at": "q = (1/7, 0, 0)", "equivalent_wavevectors": 2, "frequency_cm-1": 16, "speed_km_per_s": 1.9, "lifetime_ps": 26, "percent_of_heat": 3.1}, {"branch": 3, "at": "q = (0, 1/5, 0)", "equivalent_wavevectors": 2, "frequency_cm-1": 34, "speed_km_per_s": 4.4, "lifetime_ps": 5.6, "percent_of_heat": 2.9}, {"branch": 1, "at": "q = (0, 1/5, 1/5)", "equivalent_wavevectors": 4, "frequency_cm-1": 16, "speed_km_per_s": 2.1, "lifetime_ps": 12, "percent_of_heat": 2.4}, {"branch": 3, "at": "q = (1/7, 0, 0)", "equivalent_wavevectors": 2, "frequency_cm-1": 35, "speed_km_per_s": 3.9, "lifetime_ps": 3.8, "percent_of_heat": 1.8}, {"branch": 3, "at": "q = (0, 0, 1/5)", "equivalent_wavevectors": 2, "frequency_cm-1": 19, "speed_km_per_s": 2.8, "lifetime_ps": 10, "percent_of_heat": 1.7}, {"branch": 1, "at": "q = (0, 1/5, 0)", "equivalent_wavevectors": 2, "frequency_cm-1": 12, "speed_km_per_s": 1.5, "lifetime_ps": 26, "percent_of_heat": 1.6}, {"branch": 2, "at": "q = (1/7, 1/5, −1/5)", "equivalent_wavevectors": 4, "frequency_cm-1": 24, "speed_km_per_s": 2.1, "lifetime_ps": 7.8, "percent_of_heat": 1.5}, {"branch": 2, "at": "q = (0, 1/5, 1/5)", "equivalent_wavevectors": 4, "frequency_cm-1": 17, "speed_km_per_s": 1.9, "lifetime_ps": 9.1, "percent_of_heat": 1.4}], "heat_capacity_weighted_anharmonic_linewidth_percent_of_frequency": 6.8, "cubic_forces_at_classical_thermal_displacements_percent_of_harmonic": 24, "four_phonon_percent_of_heat_carrying_phonons_scattering": 21, "tunnelling_percent_of_conductivity": 40}, "ground_state": {"method": "r²SCAN", "program": "dft", "energy_above_hull_meV_per_atom": 60, "magnetic_order": "antiferromagnetic", "kind_of_order_is_decided_in_this_method": false}, "notes_on_the_results": {"notes": ["The direction of the lowest principal value lies 14° from c.", "The conductivity would be 18% higher without four-phonon scattering, and unchanged in the relaxation-time approximation.", "Our own correction for the longest sound waves, which phono3py's mesh samples poorly, gives 7% of the conductivity.", "The grains' walls are taken to scatter every phonon. The conductivity in grains includes 0.42 W/(m K) of tunnelling, which was calculated again with the walls' scattering added to the modes' widths. The values by axis within one grain include tunnelling.", "Tunnelling isn't calculated again for the mean values without four-phonon scattering and with one isotope of each element, but is held at 0.42 W/(m K).", "By the fitted force constants, the lowest optical mode at Γ is 47 cm⁻¹, moving the atoms mostly along a, with 50% of its kinetic energy on F (18% on F1 and 17% on F3), 31% on Cu and 19% on Sc; and the lowest mode of the waves that double the cell, at q = (0, 0, 1/2), is 25 cm⁻¹, with 38% of its kinetic energy on F (14% on F2 and 13% on F1), 26% on Ag, 21% on Cu and 14% on Sc. Under 40 cm⁻¹ the fit can be off by tens of cm⁻¹, and can hide a weak instability. A mode can be low because its atoms are heavy, so these shares needn't show which atom is held most loosely.", "At 300 K its phonons are strongly damped. Heat then also shifts their frequencies, which is left out, and can change the value by a third or more.", "A separate calculation of its harmonic spectrum, by frozen waves, found no imaginary mode at its own wavevectors.", "The remaining notes are on the crystal's structure and ground state.", "The crystal's relaxation began in space group P-31c with 18 atoms in the primitive cell, and didn't keep that symmetry.", "The magnetic order is undecided, since the lowest states are too close to rank with confidence.", "The gap depends on the order: in r²SCAN and on the same k-points, another state, with a net moment of 1.0 μB per formula unit, has a gap that is 0.08 eV narrower.", "Against the structure on which the magnetic orders were first compared, the lowest one's relaxation strains the crystal by up to 4.1% and shifts atoms by up to 0.18 Å.", "Without a U, the gap in r²SCAN of a compound with moments on an open d shell can be several times too narrow."]}, "run_times": {"this_property": ["Drawing of randomly displaced supercells: 2 s on 4 vCPUs (Intel Xeon).", "r²SCAN single point, 44 runs (spin-polarised): from 61 s (144 atoms, 4 k-points) to 36 min (180 atoms, 2×2×2 k-mesh) on 16 vCPUs, summing to 2.3 h.", "PBEsol+U single point, 3 runs (spin-polarised): from 18 s (36 atoms, 24 k-points) to 64 s (18 atoms, 180 k-points) on 16 vCPUs (Intel Xeon), summing to 2.0 min.", "PBEsol+U search for the lowest filling of the orbitals (36 atoms, 6 k-points, spin-polarised, light settings): 3.8 min on 4 vCPUs (Intel Xeon).", "PBEsol+U relaxation, 2 runs (36 atoms, spin-polarised): 2.0 min (90 k-points, 2 steps) and 2.4 min (24 k-points, 8 steps) on 16 vCPUs (Intel Xeon).", "PBEsol+U single point with band energies, 2 runs (18 atoms, 180 k-points, spin-polarised): 60 s (bands at 37 k-points) and 90 s (bands at 124 k-points) on 16 vCPUs (Intel Xeon).", "PBEsol+U DFPT permittivity and Born charges with their ground state (18 atoms, 108 k-points, further k-points of its own for the field's response, spin-polarised): 2.6 min on 16 vCPUs (Intel Xeon).", "phono3py and FourPhonon, phonon Boltzmann transport with three-phonon scattering and randomly sampled four-phonon processes, after a fit of force constants to given forces (18 atoms, 350 three-phonon q-points): 5.1 min on 16 vCPUs (Intel Xeon).", "Together these used 42 vCPU-hours."]}}